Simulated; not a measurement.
{"formula": "ErVO4", "space_group": "I4_1/amd", "property": "the thermal expansion, the Grüneisen parameter, and the volume and bulk modulus when warm", "method": {"name": "quasi-harmonic phonons, starting from the crystal as relaxed in r²SCAN", "program": "The DFT code; the learned potential PET-OMat; the learned potential PET-MAD", "settings": {"functional": "PBEsol", "axes": false}, "run_in": "PBEsol", "by_quantity": ["bulk modulus: PBEsol, Reuss's bound at 300 K, on the crystal relaxed again in that", "Grüneisen parameter: PBEsol, quasi-harmonic to first order, at 300 K, on the crystal relaxed again in that", "heat capacity: PBEsol, quasi-harmonic to first order, at constant pressure, with the electrons' part, if any, at 300 K, on the crystal relaxed again in that", "linear thermal expansion: PBEsol, quasi-harmonic to first order, at 300 K, on the crystal relaxed again in that; a mean over directions", "mean linear thermal expansion: PBEsol, quasi-harmonic to first order, on the crystal relaxed again in that; a mean over directions"], "in_general": "Phonons at a few wavevectors are calculated with the crystal pulled and pushed, after relaxing it in the chosen functional. Grüneisen's relation gives the expansion, at the volume of 0 K. Further anharmonicity and magnetic disorder are left out. For 50 simple crystals at 300 K, PBEsol and r²SCAN were typically 5–10% off measurement, and one time in ten a quarter off (Adachi, 2009; Corruccini and Gniewek, 1961; others). The DFT code gives the forces and stresses. Our own scripts take the compliance and the phonons by finite differences, and sum over the modes. Learned potentials, on structures that they relaxed, usually guide the choice of wavevectors and swelling.", "caveats": ["This first-order formula was chosen here over the full quasi-harmonic one because it matched measured expansions better, and this crystal may have been among those compared.", "Our PAW files hold the 4f electrons of Er in the core, as those of a trivalent ion, so its 4f moments and levels are left out unless a method treats that shell by name."]}, "caution": "Some of these results are doubtful; see the notes after them.", "structure": {"origin_choice": 2, "cell": {"a": 7.06, "c": 6.233}, "sites": [["Er", "4a", 0, 0.75, 0.125], ["V", "4b", 0, 0.25, 0.375], ["O", "16h", 0, 0.0646, 0.1996]], "relaxed_in": "r²SCAN", "starting_structure": "a measured one from the Crystallography Open Database"}, "values": {"mean_linear_thermal_expansion_at_300_K_by_PBEsol_in_10⁻⁶/K": 3.5, "mean_linear_thermal_expansion_from_300_to_1000_K_by_PBEsol_in_10⁻⁶/K": 4.6, "mean_Grüneisen_parameter_at_300_K_by_PBEsol": 0.63, "thermal_pressure_coefficient_at_300_K_by_PBEsol_in_MPa/K": 1.51, "Reuss_bulk_modulus_at_300_K_by_PBEsol_in_GPa": "140.7 (and 145.5 at 0 K without vibrations)", "heat_capacity_at_constant_pressure_at_300_K_by_PBEsol_in_J/(K·mol_of_atoms)": 18.7, "volume_at_300_K_with_vibrations_by_PBEsol_in_Å³_per_atom": "12.91 (and 12.82 without them)", "mean_linear_thermal_expansion_at_300_K_in_the_full_quasi-harmonic_approximation_by_PBEsol_in_10⁻⁶/K": 3.6, "share_of_the_positive_part_of_the_expansion_at_300_K_that_modes_with_a_negative_Grüneisen_parameter_cancel_by_PBEsol_in_%": 30}, "notes_on_the_results": {"notes": ["Thermal expansion, quasi-harmonic to first order, in the DFT code with PBEsol, after relaxing the crystal again in that method, to 12.82 Å³ per atom. The calculation is without spin, as the crystal had no moments in r²SCAN. The phonons are frozen waves at 3 special wavevectors, in supercells of up to 48 atoms, with the crystal pulled and pushed by up to 0.8%. As a check, a set that samples the zone more coarsely (one special wavevector, in a supercell of 24 atoms) gives a mean coefficient of 3.6 × 10⁻⁶/K and a mean Grüneisen parameter of 0.64. Both sets were chosen from the lattice alone, since none of the learned potentials could guide the choice.", "At 300 K the mean linear coefficient is 3.5 × 10⁻⁶/K. The mean coefficient is 1.2 at 100 K, 2.7 at 200 K, 4.1 at 400 K, 4.4 at 500 K, 4.8 at 700 K, 5.0 at 1000 K and 5.1 at 1300 K, and averages 4.6 from 300 to 1000 K. The modes and the stiffness are kept as at 0 K, so a real crystal's coefficient usually rises further when hot.", "At 300 K the coefficient is the mean Grüneisen parameter, 0.63, times the heat capacity, 2.41 J/(K cm³), over three times the bulk modulus, 141.9 GPa by Reuss's bound, all at the volume that zero-point motion gives at 0 K. The first two multiply to the thermal pressure coefficient, by which the pressure rises at fixed volume: 1.51 MPa/K. The full quasi-harmonic approximation, which lets the crystal soften as it swells and here, as a simplification, takes each frequency as a straight line in the strain, gives 3.6 × 10⁻⁶/K, and in insulators tends to overshoot.", "The lowest third of the modes, at 135 cm⁻¹ on average and with 45% of their kinetic energy on Er, have a Grüneisen parameter of 0.19, and add 0.5 × 10⁻⁶/K to the mean coefficient. For the middle third (284 cm⁻¹, 79% on O) those are 0.98 and 2.1, and for the highest (716 cm⁻¹, 80% on O) 0.89 and 1.0. In the coarser set of wavevectors the parameters differ from these by up to 0.12, and the frequencies by up to 2%.", "Modes with a negative Grüneisen parameter, which stiffen as the crystal swells, take 1.5 × 10⁻⁶/K from the mean coefficient, which is 30% of what the rest adds. In the coarser set that share is 32%. They lie at 129 cm⁻¹ on average, with 76% of their kinetic energy on O.", "Zero-point motion changes the static crystal's volume by +0.52%, and warming to 300 K by a further +0.17%, which makes 12.91 Å³ per atom. That takes the bulk modulus from the static crystal's 145.5 GPa to 140.7. The heat capacity at 300 K is 18.7 J/(K·mol of atoms) at constant volume, and 18.7 at constant pressure.", "The calculated modes' frequencies follow, in cm⁻¹ at the volume of 0 K, with each one's Grüneisen parameter under an even pressure in brackets. At q = (1/2, 0, 0), which stands for 50.0% of the zone: 38 (−2.85), 61 (0.21), 105 (1.19), 112 (1.37), 126 (2.39), 126 (2.64), 137 (−3.71), 163 (−0.15), 163 (−0.14), 178 (−0.38), 180 (−0.11), 202 (0.32), 205 (1.92), 232 (1.62), 248 (2.93), 248 (1.79), 252 (2.32), 269 (1.84), 270 (−0.66), 298 (0.01), 317 (−0.11), 327 (0.27), 331 (0.17), 376 (0.30), 398 (0.73), 431 (0.74), 454 (0.87), 478 (0.84), 787 (1.04), 812 (1.03), 835 (1.00), 849 (0.94), 870 (0.97), 889 (1.00), 895 (0.96), 919 (0.97). At q = (0, 0, 1/2), which stands for 25.0% of the zone: 2 × 67 (0.06), 2 × 90 (0.49), 113 (−6.21), 2 × 139 (−0.88), 139 (1.63), 157 (1.25), 2 × 190 (2.67), 200 (−1.21), 221 (1.29), 2 × 245 (3.31), 261 (0.91), 271 (−0.67), 2 × 291 (1.03), 2 × 313 (0.22), 316 (−0.20), 2 × 335 (0.04), 375 (0.81), 413 (0.93), 448 (0.89), 515 (0.77), 2 × 800 (1.00), 806 (1.13), 2 × 838 (0.96), 888 (0.95), 895 (0.97), 962 (0.88). At q = (1/2, 1/2, 1/2), which stands for 25.0% of the zone: 2 × 111 (1.15), 2 × 115 (2.47), 2 × 138 (−1.63), 2 × 141 (0.66), 2 × 163 (0.63), 2 × 192 (0.56), 2 × 243 (1.03), 2 × 252 (2.32), 2 × 261 (1.70), 2 × 296 (0.04), 2 × 323 (−0.18), 2 × 355 (−0.02), 2 × 399 (0.93), 2 × 466 (0.91), 2 × 793 (1.07), 2 × 817 (1.05), 2 × 888 (0.95), 2 × 919 (0.92). Here q is in the reciprocal axes of the conventional cell.", "In DFT the crystal is stable at the wavevectors that were calculated, at the volume that it has at rest. But in the learned potential PET-OMat, which relaxes the structure in place of DFT, the crystal has an imaginary mode of 37i cm⁻¹ at rest or under a slight strain. None of the distortions that DFT tried, frozen in with nothing relaxed, lowers its energy noticeably. If it has a very soft mode after all, DFT's wavevectors miss what that adds. Left out are defects, melting and other changes of phase, and any anharmonicity beyond the modes' shift with strain."], "on_the_method": {"caveats": ["In DFT the crystal is stable at the wavevectors that were calculated, at the volume that it has at rest. But in the learned potential PET-OMat, which relaxes the structure in place of DFT, the crystal has an imaginary mode of 37i cm⁻¹ at rest or under a slight strain."]}}, "run_times": {"this_calculation": ["PBEsol single point, 43 runs: from 1 s (12 atoms, 4×4×4 k-mesh) to 47 s (24 atoms, 60 k-points) on 4 vCPUs, summing to 13 min.", "PBEsol single point, 24 runs (48 atoms): from 13 s (24 k-points) to 46 s (32 k-points) on 16 vCPUs, summing to 7.7 min.", "PBEsol relaxation (12 atoms, 4×4×4 k-mesh, 5 steps): 6 s on 4 vCPUs (AMD EPYC).", "The learned potential PET-OMat, relaxation, and quasi-harmonic phonons in supercells (12-atom unit cell): 55 s on 4 vCPUs (AMD EPYC).", "The learned potential PET-OMat, search for soft phonons and shears in small supercells, with nothing relaxed (12-atom unit cell, 4 irreducible q-points): 23 s on 4 vCPUs (AMD EPYC).", "The learned potential PET-MAD, search for soft phonons and shears in small supercells, with nothing relaxed (12-atom unit cell, 4 irreducible q-points): 30 s on 4 vCPUs (AMD EPYC).", "Together these used 3.0 vCPU-hours."]}}